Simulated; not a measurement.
{"formula": "C15H17NO4", "space_group": "P-1", "property": "Bader charges", "method": {"name": "r²SCAN+rVV10, with Bader's analysis of the density", "program": "our DFT code", "known_error": "In our tests on over 100 crystals, our DFT code's and VASP's mean charges of an element differed by 0.01 e in the median, and by about 0.3 e at most, in perchlorates, where our DFT code's match a calculation with all the electrons."}, "notes": ["Sites are numbered by element in the order of the structure's list, and are given only where an element's atoms differ by 0.05 e or more.", "A Bader charge is not an oxidation state: in a salt it's usually smaller, and in an alloy it also counts how the atoms share the space.", "Our own script averages the atoms' charges, and gives any maximum of the density on a bond between two like atoms of a non-metal or metalloid to those atoms.", "The remaining notes are on the crystal's structure and ground state.", "In a crystal of molecules, the gap in r²SCAN+rVV10 was typically 35 to 45% narrower than by G₀W₀ in our tests."], "structure": {"cell": {"a": 8.094, "b": 8.578, "c": 10.367, "alpha": 85.43, "beta": 77.3, "gamma": 63.96}, "sites": [["C", "2i", 0.0235, 0.0125, 0.2156], ["C", "2i", 0.0307, 0.894, 0.666], ["C", "2i", 0.0494, 0.4542, 0.7644], ["C", "2i", 0.1072, 0.0239, 0.8271], ["C", "2i", 0.1066, 0.1452, 0.3852], ["C", "2i", 0.1502, 0.522, 0.2285], ["C", "2i", 0.2143, 0.8358, 0.593], ["C", "2i", 0.2619, 0.459, 0.0911], ["C", "2i", 0.2758, 0.5729, 0.9902], ["C", "2i", 0.288, 0.9727, 0.7522], ["C", "2i", 0.3434, 0.8771, 0.6346], ["C", "2i", 0.3504, 0.2819, 0.0608], ["C", "2i", 0.3734, 0.5129, 0.863], ["C", "2i", 0.45, 0.2193, 0.934], ["C", "2i", 0.4591, 0.3355, 0.8338], ["H", "2i", 0.0481, 0.5717, 0.7989], ["H", "2i", 0.0691, 0.0937, 0.9198], ["H", "2i", 0.1198, 0.3489, 0.8276], ["H", "2i", 0.1247, 0.5298, 0.5749], ["H", "2i", 0.1439, 0.329, 0.5761], ["H", "2i", 0.1654, 0.9699, 0.1581], ["H", "2i", 0.1487, 0.6443, 0.2531], ["H", "2i", 0.2135, 0.4266, 0.3009], ["H", "2i", 0.2139, 0.7111, 0.0113], ["H", "2i", 0.2559, 0.7618, 0.5022], ["H", "2i", 0.3073, 0.3657, 0.6269], ["H", "2i", 0.3412, 0.192, 0.1388], ["H", "2i", 0.3881, 1.0038, 0.7852], ["H", "2i", 0.3845, 0.6023, 0.7853], ["H", "2i", 0.3892, 0.845, 0.3033], ["H", "2i", 0.4082, 0.1304, 0.4021], ["H", "2i", 0.4804, 0.9188, 0.088], ["O", "2i", 0.0421, 0.2646, 0.4714], ["O", "2i", 0.2811, 0.0588, 0.339], ["O", "2i", 0.4568, 0.7164, 0.2941], ["O", "2i", 0.481, 0.1785, 0.4389], ["N", "2i", 0.1663, 0.4154, 0.6275]], "relaxed_in": "r²SCAN+rVV10", "starting_structure": "a measured one from the Crystallography Open Database"}, "values": {"mean_charges_e": {"C": 0.18, "H": 0.2, "O": -1.26, "N": -1.16}, "charges_of_unlike_sites_e": {"C1": -0.04, "C2": -0.04, "C3": 0.29, "C4": -0.04, "C5": 1.7, "C6": 0.02, "C7": -0.03, "C8": -0.01, "C9": -0.03, "C10": -0.04, "C11": 0.57, "C12": -0.05, "C13": -0.02, "C14": -0.05, "C15": 0.51, "H1": 0.05, "H2": 0.04, "H3": 0.05, "H4": 0.5, "H5": 0.52, "H6": 0.05, "H7": 0.05, "H8": 0.03, "H9": 0.04, "H10": 0.1, "H11": 0.49, "H12": 0.06, "H13": 0.06, "H14": 0.07, "H15": 0.64, "H16": 0.64, "H17": 0.03}, "mean_basin_volumes_Å3": {"C": 9.8, "H": 5.0, "O": 15.9, "N": 13.1}}, "ground_state": {"method": "r²SCAN+rVV10", "program": "our DFT code", "energy_above_hull_meV_per_atom": 139, "magnetic_order": "none"}, "run_times": {"this_property": ["Our DFT code, r²SCAN+rVV10 single point with Bader charges (74 atoms, 75 k-points): 45 s on 16 vCPUs (AMD EPYC)."]}}